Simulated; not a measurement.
{"formula": "Hf2O(PO4)2", "space_group": "Cmce", "property": "dielectric response", "method": {"name": "r²SCAN perturbation theory, at 0 K", "program": "dft", "known_error": "In our tests against measurements, in r²SCAN, electronic permittivities under 5, in transition metals' compounds, were typically 10% off (4 crystals), and static ones under 20 were 4% off (85, mostly measured at room temperature)."}, "notes": ["The indices and the reflectance, at normal incidence, hold well below the gap and above the vibrations, and the polarisability is by Clausius and Mossotti's relation. A single permittivity is a mean over directions, and the single index and the reflectance follow from the mean electronic permittivity. The principal indices are listed lowest first, and the birefringence is their spread.", "Tensors have x along a and y in the plane of a and b, and a Born tensor is that of the atom at its site's listed position, with a row for each direction of the field. An element's sites are numbered in the structure's order.", "The listed frequencies are harmonic, at Γ and transverse, with each degenerate set given once. Stability away from Γ wasn't calculated.", "The values leave out spin–orbit coupling.", "The remaining notes are on the crystal's structure and ground state.", "The gap in r²SCAN is typically 20 to 30% too narrow, by our tests."], "structure": {"cell": {"a": 6.61, "b": 8.661, "c": 11.864}, "sites": [["Hf", "8f", 0, 0.2059, 0.0621], ["P", "8f", 0, 0.1066, 0.3527], ["O", "4a", 0, 0, 0], ["O", "8f", 0, 0.0639, 0.6229], ["O", "8f", 0, 0.1383, 0.228], ["O", "16g", 0.1761, 0.1913, 0.415]], "relaxed_in": "r²SCAN", "starting_structure": "a calculated one from the Materials Cloud three-dimensional crystals database, as copied in the data set Massive Atomic Diversity"}, "values": {"static_permittivity": 9.93, "electronic_permittivity": 3.17, "ionic_permittivity": 6.75, "refractive_index": 1.78, "principal_refractive_indices": [1.714, 1.79, 1.837], "birefringence": 0.123, "reflectance_below_the_gap": 0.079, "electronic_polarisability_Å3_per_formula_unit": 17.0, "static_permittivity_tensor": [[9.72, 0, 0], [0, 10.2, 0], [0, 0, 9.9]], "electronic_permittivity_tensor": [[2.94, 0, 0], [0, 3.38, 0], [0, 0, 3.2]], "born_charges_e": [{"site": "Hf", "mean": 5.43, "tensor": [[4.93, 0, 0], [0, 6.17, 0.25], [0, 0.27, 5.18]]}, {"site": "P", "mean": 4.14, "tensor": [[3.43, 0, 0], [0, 4.22, -0.02], [0, -0.07, 4.78]]}, {"site": "O1", "mean": -2.56, "tensor": [[-1.17, 0, 0], [0, -4.88, -1.55], [0, -1.6, -1.63]]}, {"site": "O2", "mean": -2.05, "tensor": [[-1.01, 0, 0], [0, -3.7, 0.72], [0, 0.68, -1.43]]}, {"site": "O3", "mean": -2.11, "tensor": [[-1.04, 0, 0], [0, -1.2, 0.61], [0, 0.7, -4.08]]}, {"site": "O4", "mean": -2.07, "tensor": [[-2.86, -0.39, -0.37], [-0.24, -1.52, -0.58], [-0.21, -0.5, -1.82]]}], "infrared_active_frequencies_cm-1": [66, 71, 163, 173, 180, 201, 213, 235, 243, 253, 258, 260, 298, 352, 391, 456, 457, 525, 549, 563, 651, 656, 790, 829, 906, 1003, 1014, 1111, 1123, 1135, 1181], "permittivity_that_each_adds": [0.05, 0.02, 0.04, 0.05, 0.16, 1.8, 0.37, 1.25, 0.01, 0.17, 0.0, 1.32, 0.0, 0.09, 0.0, 0.01, 0.04, 0.05, 0.01, 0.01, 0.05, 0.17, 0.15, 0.2, 0.29, 0.01, 0.05, 0.06, 0.15, 0.01, 0.15], "other_optical_frequencies_cm-1": [53, 87, 125, 125, 132, 140, 155, 160, 164, 179, 182, 185, 198, 217, 225, 226, 245, 255, 315, 315, 337, 344, 351, 356, 384, 415, 461, 467, 550, 555, 569, 571, 579, 650, 664, 909, 966, 969, 1041, 1048, 1111, 1112, 1133, 1301], "highest_polar_longitudinal_frequency_cm-1": 1302}, "ground_state": {"method": "r²SCAN", "program": "dft", "energy_above_hull_meV_per_atom": 5, "magnetic_order": "none"}, "notes_on_the_results": {"notes": ["Of the 6.75 that the ions add to the mean permittivity, 1.80 comes from the vibration at 201 cm⁻¹ (kinetic energy 64% O and 29% Hf), 1.32 from that at 260 cm⁻¹ (61% O and 30% Hf) and 1.25 from that at 235 cm⁻¹ (55% O, 35% Hf and 10% P). The lowest vibration that adds 0.1 or more is at 180 cm⁻¹ (76% O and 20% Hf), and adds 0.16. The polar vibrations' mean frequency, weighted by what each adds and taken over inverse squares, is 249 cm⁻¹. That leaves out those under 173 cm⁻¹, which together add only 0.10.", "The lowest optical vibration's kinetic energy is 59% O and 33% Hf, and the highest one's 63% O and 36% P.", "The structure's symmetry forbids piezoelectricity.", "The remaining notes are on the crystal's structure and ground state.", "The crystal lies 5 meV per atom above another structure of this formula, one from the Materials Project in space group C2/m."]}, "run_times": {"this_property": ["r²SCAN DFPT Γ-point phonons, permittivity and Born charges with their ground state (26 atoms, 30 k-points, further k-points of its own for the field's response): 81 s on 16 vCPUs (AMD EPYC)."]}}